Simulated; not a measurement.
{"title": "PH₃(g) → PH₂* + H*, at the two atoms of one dimer (bare Ge and bare Ga) on Ge(001)-2×1", "sort": "dissociative adsorption", "process": "epitaxy on Ge from the vapour, or its doping, pretreatment or contamination", "equation": "PH₃(g) → PH₂* + H*", "surface": "Ge(001)-2×1: rows of dimers, eight to a cell. It is clean. The site is the two atoms of one dimer (Ge and Ga), which are bare. In the equation, * marks a group on the surface.", "molecules": ["phosphine"], "series": [{"series": "dissociative adsorption, as the site's atoms change (reaction: PH₃(g) → PH₂* + H*; crystal: Ge; face: (001)-2×1; cover of the other sites: none; site: the two atoms of one dimer)", "what_changes": "the site's atoms", "here": "at the two atoms of one dimer (bare Ge and bare Ga)"}, {"series": "dissociative adsorption, as the reaction changes (crystal: Ge; face: (001)-2×1; cover of the other sites: none; at the two atoms of one dimer (bare Ge and bare Ga))", "what_changes": "the reaction", "here": "PH₃(g) → PH₂* + H*"}], "method": {"slab": "The slab has 7 atomic layers, and was built at the bulk's r²SCAN+rVV10 lattice constants. Its lowest two layers are held, as is the underside's ending of H. The top's reconstruction and cover were chosen, and weren't tested against others. For this record DFT relaxed all but the 64 held atoms of the slab's 144 (GaGe₁₁₁H₃₂), in a periodic cell of 16.00 by 16.00 Å at 90° (2.56 nm²) that is 25 Å high.", "dft": "Plane-wave PAW DFT in our DFT code, with a cutoff of 510 eV (around which the plane waves fade out), the single k-point (0.25, 0.25), Gaussian smearing of 0.02 eV and a dipole correction. Each gas is one molecule in a box, at the same cutoff. Structures were converged on r²SCAN+rVV10's own forces, to 0.03 eV/Å unless a doubt says otherwise, by our optimiser, in which a learned potential only chooses the next point. Each energy is then a single point with a search for lower electronic states, magnetic ones included. The values in HSE06-D3(BJ), rev-vdW-DF2 and RPBE are such single points on r²SCAN+rVV10's structures, and not those methods' own minima or saddles. RPBE has no dispersion term, so can put a state that dispersion binds, as it does a large adsorbed molecule, far too high.", "search": "Paths were searched with the potential PET-MAD (PET-MAD-S 1.6, learned from r²SCAN without spin), with D3(BJ) added. From 2 choices of reacting atoms it relaxed 329 poses with the bonds half made, tried to climb from 48 of them to saddles, and drove the bonds from 30 other starts, and found 55 paths, repeats included. The choices were of these sorts: PH₂ goes to the Ge atom and H to the Ga atom; PH₂ goes to the Ga atom and H to the Ge atom. Some of those tries were on this slab with its other bare atoms of group IV capped by H, since the potential can let them catch the fragments. A saddle from there was only a first guess on the bare slab. 4 of the lowest paths were then tried in DFT. The record gives one that runs downhill from the gas if there is one, and otherwise the lowest, preferring those without side reactions. Each saddle has a negative curvature in DFT, and was followed down on both sides. A lower path, or another reaction altogether, may exist. Any barrier between the gas and the path's start wasn't searched for in DFT.", "zero_point_terms": "They are harmonic, from the vibrations of 10 atoms at and around the reacting bonds, with all the others held. Each is for r²SCAN+rVV10's own states, and needn't suit a method whose value is between others. ", "warnings": "The optimiser's points go through the program's interface for dynamics, which can warn of a trajectory's energy whenever the search jumps to an unrelated structure. A real change of electronic state at a given structure shows against its single point, and is then listed as a doubt."}, "known_errors": ["This sort of step missed our check against measurements. Against 3 measured activation energies of hydrides' and HCl's sticking on Si(001) and Ge(001), with zero-point terms added and the lowest of our mechanisms for each, r²SCAN+rVV10 was off by 0.33 eV on average (98% of their mean size), and too low in each. On the same structures the error was 0.26 eV (77%) in HSE06-D3(BJ), 0.21 eV (62%) in rev-vdW-DF2, 0.19 eV (57%) in RPBE. An apparent activation energy of sticking is only a rough measure of the saddle's energy from the gas.", "In 94 random steps of this kind, a second search with two to four times the tries found a path more than 0.1 eV lower, or one with no barrier, in 6, where barriers averaged 1.0 eV. Six slower ones hadn't ended, and neither search can find a mechanism that wasn't among its routes.", "On our structures, mostly of non-metals, VASP's single points repeated 133 of r²SCAN+rVV10's barriers to 0.008 eV on average (1% of their mean size), and 159 reaction energies to 0.012 eV (1%). A finer k-mesh moved such values by under 0.01 eV on average (under 1%), and by 0.17 eV at most.", "Energies are electronic ones, extrapolated to no smearing, with no zero-point, thermal or entropy terms and no spin–orbit coupling. They hold for this slab and coverage, and the slab's size wasn't varied for this case."], "doubts": ["Some of these results are doubtful; see the notes after them."], "reacting_bonds": {"site_and_mechanism": "PH₂ goes to the Ga atom and H to the Ge atom", "bonds_to_form": ["P145–Ga12", "H146–Ge11"], "bonds_to_break": ["P145–H146"]}, "outcome": "One saddle was found on the path.", "values": [{"quantity": "barrier", "definition": "The energy of the saddle less that of the adsorbed complex. The path itself starts 0.26 eV above the latter, and no barrier between those two was calculated.", "eV": {"r²SCAN+rVV10": 1.25, "HSE06-D3(BJ)": 1.35, "rev-vdW-DF2": 1.16, "RPBE": 1.11}, "agreement": "The slab's 3 methods with dispersion span 0.19 eV, or 15% of r²SCAN+rVV10's value.", "zero_point_term_to_add_eV": {"r²SCAN+rVV10": -0.13}}, {"quantity": "saddle's energy from the gas", "definition": "The energy of the saddle less that of the reactants apart. It's negative where the saddle lies below the gas's level.", "eV": {"r²SCAN+rVV10": 0.2, "HSE06-D3(BJ)": 0.21, "rev-vdW-DF2": 0.32, "RPBE": 0.7}, "agreement": "The slab's 3 methods with dispersion agree on the sign, and span 0.12 eV, or 60% of r²SCAN+rVV10's value. RPBE, without dispersion, has the same sign as r²SCAN+rVV10.", "zero_point_term_to_add_eV": {"r²SCAN+rVV10": -0.06}}, {"quantity": "reverse barrier", "definition": "The energy of the saddle less that of the path's end.", "eV": {"r²SCAN+rVV10": 1.29, "HSE06-D3(BJ)": 1.34, "rev-vdW-DF2": 1.14, "RPBE": 1.23}, "agreement": "The slab's 3 methods with dispersion span 0.20 eV, or 16% of r²SCAN+rVV10's value.", "zero_point_term_to_add_eV": {"r²SCAN+rVV10": -0.08}}, {"quantity": "adsorption energy", "definition": "The energy of the adsorbed complex less that of the reactants apart. It's negative where the gas binds, before it reacts. Only places near the reacting sites were searched.", "eV": {"r²SCAN+rVV10": -1.05, "HSE06-D3(BJ)": -1.14, "rev-vdW-DF2": -0.83, "RPBE": -0.41}, "agreement": "The slab's 3 methods with dispersion agree on the sign, and span 0.31 eV, or 30% of r²SCAN+rVV10's value. RPBE, without dispersion, has the same sign as r²SCAN+rVV10.", "zero_point_term_to_add_eV": {"r²SCAN+rVV10": 0.08}}, {"quantity": "reaction energy", "definition": "The energy of the path's end less that of the reactants apart. It's negative where the step releases energy. The product is the minimum in which this path ends, and may not be the lowest.", "eV": {"r²SCAN+rVV10": -1.09, "HSE06-D3(BJ)": -1.13, "rev-vdW-DF2": -0.82, "RPBE": -0.53}, "agreement": "The slab's 3 methods with dispersion agree on the sign, and span 0.31 eV, or 28% of r²SCAN+rVV10's value. RPBE, without dispersion, has the same sign as r²SCAN+rVV10.", "zero_point_term_to_add_eV": {"r²SCAN+rVV10": 0.02}}], "rate_constants": {"about": "log₁₀ of rates in s⁻¹ over one saddle at one site, by harmonic transition-state theory. Each takes its method's energies, and r²SCAN+rVV10's quantum vibrations of the atoms that the zero-point terms cover, with those under 50 cm⁻¹ raised to that. The spread is that of the methods with dispersion. It isn't the whole error, since tunnelling, other paths, anharmonic motion and the other atoms' entropy are left out. None is given where a barrier is too low for the theory, or from a molecule that the method binds by under 3kT. They haven't been checked against measurements, and aren't rates of growth or etching.", "tables": [{"of": "From the gas over the saddle. It's for a free site and an ideal gas at 1 Torr, and holds while adsorbed molecules mostly desorb again. None is given where they would mostly fill the site.", "rates": [{"celsius": 300, "log10_per_second": {"r²SCAN+rVV10": 0.9, "HSE06-D3(BJ)": 0.8, "rev-vdW-DF2": -0.2, "RPBE": -3.6}, "spread_in_decades": 1.1}, {"celsius": 400, "log10_per_second": {"r²SCAN+rVV10": 1.1, "HSE06-D3(BJ)": 1.0, "rev-vdW-DF2": 0.2, "RPBE": -2.6}, "spread_in_decades": 0.9}, {"celsius": 500, "log10_per_second": {"r²SCAN+rVV10": 1.4, "HSE06-D3(BJ)": 1.3, "rev-vdW-DF2": 0.5, "RPBE": -1.9}, "spread_in_decades": 0.9}]}, {"of": "From the adsorbed complex over the saddle. The molecule can desorb instead, so this doesn't rank gases by how readily they react. ", "rates": [{"celsius": 300, "log10_per_second": {"r²SCAN+rVV10": 2.5, "HSE06-D3(BJ)": 1.6, "rev-vdW-DF2": 3.3, "RPBE": 3.7}, "spread_in_decades": 1.7}, {"celsius": 400, "log10_per_second": {"r²SCAN+rVV10": 4.0, "HSE06-D3(BJ)": 3.2, "rev-vdW-DF2": 4.6, "RPBE": 5.0}, "spread_in_decades": 1.4}, {"celsius": 500, "log10_per_second": {"r²SCAN+rVV10": 5.1, "HSE06-D3(BJ)": 4.4, "rev-vdW-DF2": 5.7, "RPBE": 6.0}, "spread_in_decades": 1.3}]}, {"of": "Backwards from the path's end over the saddle.", "rates": [{"celsius": 300, "log10_per_second": {"r²SCAN+rVV10": 1.9, "HSE06-D3(BJ)": 1.4, "rev-vdW-DF2": 3.2, "RPBE": 2.4}, "spread_in_decades": 1.8}, {"celsius": 400, "log10_per_second": {"r²SCAN+rVV10": 3.5, "HSE06-D3(BJ)": 3.1, "rev-vdW-DF2": 4.6, "RPBE": 4.0}, "spread_in_decades": 1.5}, {"celsius": 500, "log10_per_second": {"r²SCAN+rVV10": 4.7, "HSE06-D3(BJ)": 4.3, "rev-vdW-DF2": 5.6, "RPBE": 5.1}, "spread_in_decades": 1.3}]}]}, "states": {"about": "All of these are r²SCAN+rVV10's, unless a key names another method. An atom's number is its place in the cell, and a bonded neighbour is any atom within about 1.3 times the sum of the covalent radii, which at a saddle can be a mere contact. Energies count from the surface before the step, with any arriving gas far away. An imaginary wavenumber is from DFT's curvature along a direction that the optimiser's model gave, so its size is a lower limit. Stiff vibrations are the harmonic ones above 1300 cm⁻¹, of the atoms around the reacting bonds alone. Bader's charges are left out where their basins were doubtful, and on a slab with covalent bonds between like atoms, where their signs can mislead. Löwdin's are on another scale, and are too positive by the electrons that their orbitals miss, as their mean shows. Atoms' moments are Hirshfeld's. A slab's gap and edges are those of the whole thin slab at its k-points, surface states and underside included, so they aren't the material's own. Those points omit Γ, so they can overstate even the slab's gap, and serve only to compare states. Where a molecule has no bound empty level, its LUMO is a state of its box. The dipole is the whole cell's, and is positive where its positive end is on top.", "in_order": [{"state": "the surface before the step", "is": "a minimum", "bonded_neighbours_Å": {"Ge11": "Ga12 2.46, Ge27 2.47, Ge23 2.47", "Ga12": "Ge28 2.43, Ge24 2.43, Ge11 2.46"}, "loewdin_charges_e": {"Ge11": -0.01, "Ga12": 0.13, "mean of all atoms": 0.03}, "moments_muB": {"cell": 1.0, "Ge11": 0.51}, "gap_eV": {"r²SCAN+rVV10": 0.59, "HSE06-D3(BJ)": 0.91}, "band_edges_from_the_vacuum_eV": {"r²SCAN+rVV10": {"highest_filled": -4.95, "lowest_empty": -4.36}, "HSE06-D3(BJ)": {"highest_filled": -5.02, "lowest_empty": -4.11}}, "dipole_e_Å": -0.05}, {"state": "the arriving gas", "is": "a molecule of PH₃", "lengths_Å": {"P145–H146": 1.42}, "stiff_vibrations_per_cm": [2395, 2403, 2405], "bonded_neighbours_Å": {"P145": "H146 1.42, H147 1.42, H148 1.42", "H146": "P145 1.42"}, "loewdin_charges_e": {"P145": 0.06, "H146": 0.04, "mean of all atoms": 0.05}, "homo_lumo_gap_eV": {"r²SCAN+rVV10": 6.77, "HSE06-D3(BJ)": 6.92}}, {"state": "the adsorbed complex", "is": "a minimum off the path, the lowest that was found with the gas whole, which may lie at another site", "energy_eV": -1.05, "lengths_Å": {"P145–H146": 1.41, "P145–Ge6": 2.39, "P145–Ge22": 3.76}, "stiff_vibrations_per_cm": [2392, 2449, 2462], "bonded_neighbours_Å": {"Ge6": "P145 2.39, Ge22 2.47, Ge18 2.48, Ge5 2.59", "Ge22": "Ge37 2.44, Ge38 2.47, Ge6 2.47, Ge10 2.52", "P145": "H148 1.41, H147 1.41, H146 1.41, Ge6 2.39", "H146": "P145 1.41"}, "loewdin_charges_e": {"Ge6": 0.03, "Ge22": 0.0, "P145": 0.45, "H146": 0.07, "mean of all atoms": 0.03}, "moments_muB": {"cell": 1.0, "Ge11": 0.51}, "gap_eV": {"r²SCAN+rVV10": 0.62, "HSE06-D3(BJ)": 0.93}, "dipole_e_Å": 0.42, "other_bonds_since_the_reactants": "Ge6–P145 formed"}, {"state": "the path's start", "is": "a minimum", "energy_eV": -0.78, "lengths_Å": {"P145–Ga12": 2.45, "H146–Ge11": 4.4, "P145–H146": 1.41}}, {"state": "the saddle", "is": "a saddle", "energy_eV": 0.2, "lengths_Å": {"P145–Ga12": 2.4, "H146–Ge11": 1.83, "P145–H146": 1.72}, "angles_deg": {"H146–P145–Ga12": 83, "P145–H146–Ge11": 120}, "imaginary_wavenumber_per_cm": 867, "stiff_vibrations_per_cm": [2232, 2434], "bonded_neighbours_Å": {"Ge11": "H146 1.83, Ge27 2.44, Ge23 2.44, Ga12 2.51", "Ga12": "P145 2.40, Ge24 2.43, Ge28 2.43, Ge11 2.51", "P145": "H147 1.41, H148 1.44, H146 1.72, Ga12 2.40", "H146": "P145 1.72, Ge11 1.83"}, "loewdin_charges_e": {"Ge11": 0.0, "Ga12": -0.02, "P145": 0.19, "H146": 0.03, "mean of all atoms": 0.03}, "moments_muB": {"cell": 1.0, "P145": 0.28, "Ge11": 0.21}, "gap_eV": {"r²SCAN+rVV10": 0.44, "HSE06-D3(BJ)": 0.73}, "dipole_e_Å": 0.13}, {"state": "the path's end", "is": "a minimum", "energy_eV": -1.09, "lengths_Å": {"P145–Ga12": 2.34, "H146–Ge11": 1.54, "P145–H146": 4.34}, "stiff_vibrations_per_cm": [2042, 2362, 2372], "bonded_neighbours_Å": {"Ge11": "H146 1.54, Ge27 2.45, Ge23 2.45, Ga12 2.50", "Ga12": "P145 2.34, Ge24 2.49, Ge11 2.50, Ge28 2.50", "P145": "H147 1.42, H148 1.42, Ga12 2.34", "H146": "Ge11 1.54"}, "loewdin_charges_e": {"Ge11": 0.05, "Ga12": 0.02, "P145": -0.05, "H146": -0.02, "mean of all atoms": 0.03}, "moments_muB": {"cell": 1.0, "Ge15": 0.46}, "gap_eV": {"r²SCAN+rVV10": 0.53, "HSE06-D3(BJ)": 0.82}, "dipole_e_Å": -0.23}]}, "structures": {"about": "Positions in Å of the reacting groups and the atoms that hold them, with the vacuum along +z. The slab is periodic in its plane, so two bonded atoms may be printed a cell apart. The minima and saddles are r²SCAN+rVV10's.", "the path's start": "Ge11 8.60 8.00 15.34; Ga12 11.08 8.00 15.21; Ge23 8.08 5.91 14.14; Ge24 11.94 5.99 14.11; Ge27 8.08 10.09 14.14; Ge28 11.94 10.01 14.11; P145 12.01 8.00 17.47; H146 11.65 6.94 18.33; H147 11.70 9.09 18.31; H148 13.41 7.96 17.64", "the saddle": "Ge11 8.64 8.00 15.18; Ga12 11.15 8.00 15.25; Ge23 8.06 5.88 14.12; Ge24 11.95 6.00 14.13; Ge27 8.05 10.12 14.13; Ge28 11.98 10.00 14.14; P145 10.58 8.08 17.58; H146 8.99 7.81 16.97; H147 10.28 9.45 17.71; H148 11.37 7.96 18.77", "the path's end": "Ge11 8.69 7.96 15.41; Ga12 11.18 7.97 15.59; Ge23 8.10 5.94 14.14; Ge24 11.91 6.09 14.14; Ge27 8.07 9.93 14.10; Ge28 11.95 9.86 14.14; P145 12.15 7.85 17.71; H146 7.92 7.99 16.74; H147 11.79 9.18 18.08; H148 13.44 8.24 17.26"}, "notes_on_the_results": {"doubts": ["In the adsorbed complex the molecule is bonded to Ge6, outside the named site. So a value that counts from or to that complex isn't this site's own."]}, "run_times": ["relaxations with the learned potential PET-MAD and D3(BJ) (144 atoms): 150 s on 8 vCPUs (AMD EPYC).", "r²SCAN+rVV10 relaxation in our DFT code, with the learned potential PET-MAD choosing the steps (144 atoms): 513 s on 16 vCPUs (AMD EPYC).", "r²SCAN+rVV10 single point in our DFT code, with a search for lower electronic states, 10 runs (144 to 148 atoms): 372 to 908 s each on 16 vCPUs (AMD EPYC, Intel Xeon).", "a run of our DFT code that needed more memory, 11 runs (144 to 148 atoms): 389 to 912 s each on 16 vCPUs (AMD EPYC, Intel Xeon).", "r²SCAN+rVV10 relaxation in our DFT code, with the learned potential PET-MAD choosing the steps, 6 runs (144 to 148 atoms): 335 to 666 s each on 32 vCPUs (AMD EPYC).", "search for the step's paths with the learned potential PET-MAD and D3(BJ), 3 runs (148 to 162 atoms): 1,134 to 2,696 s each on 16 vCPUs (AMD EPYC, Intel Xeon).", "r²SCAN+rVV10 relaxation of a molecule in our DFT code, with the learned potential PET-MAD choosing the steps, 2 runs (4 atoms): 12 to 22 s each on 8 vCPUs (AMD EPYC).", "r²SCAN+rVV10 single point of a molecule in our DFT code, with a search for lower electronic states (4 atoms): 16 s on 8 vCPUs (AMD EPYC).", "r²SCAN+rVV10 search for saddles and their ends in our DFT code, with the learned potential PET-MAD choosing the steps (148 atoms): 4,245 s on 32 vCPUs (AMD EPYC).", "rev-vdW-DF2 single point of a molecule in our DFT code, with a search for lower electronic states (4 atoms): 9 s on 8 vCPUs (AMD EPYC).", "RPBE single point of a molecule in our DFT code, with a search for lower electronic states (4 atoms): 6 s on 8 vCPUs (AMD EPYC).", "HSE06-D3(BJ) single point of a molecule in our DFT code, with a search for lower electronic states (4 atoms): 10 s on 8 vCPUs (AMD EPYC).", "rev-vdW-DF2 single point in our DFT code, with a search for lower electronic states (144 atoms): 382 s on 16 vCPUs (AMD EPYC).", "RPBE single point in our DFT code, with a search for lower electronic states (144 atoms): 308 s on 16 vCPUs (AMD EPYC).", "HSE06-D3(BJ) single point in our DFT code, with a search for lower electronic states (144 atoms): 40 s on one H100.", "rev-vdW-DF2 single points on 3 structures in our DFT code, with a search for lower electronic states (148 atoms): 705 s on 16 vCPUs (AMD EPYC).", "RPBE single points on 3 structures in our DFT code, with a search for lower electronic states (148 atoms): 1,298 s on 16 vCPUs (Intel Xeon).", "HSE06-D3(BJ) single points on 3 structures in our DFT code, with a search for lower electronic states (148 atoms): 117 s on one H100.", "r²SCAN+rVV10 force constants by finite differences in our DFT code, 4 runs (144 to 148 atoms): 1,102 to 5,671 s each on 32 vCPUs (AMD EPYC, Intel Xeon).", "r²SCAN+rVV10 force constants by finite differences in our DFT code (4 atoms): 36 s on 8 vCPUs (AMD EPYC)."]}